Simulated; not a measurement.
{"fragment": "Mo(C6H6)2", "formula": "MoC12H12", "covered_by": "C6H6*, 3 in the cell, or 1.7 a nm²", "abbreviations": {"C6H6": "benzene, C6H6"}, "face": "Mo(110)", "about": "Part of a network of reactions for the thermal atomic layer deposition of Mo on itself. The slab was cut from the crystal at rev-vdW-DF2's lattice (a = 3.149 Å), and is 6.7 Å thick, with its lowest 50% of atoms held. In rev-vdW-DF2's tests of this slab with Cl, CO and an adatom, a finer k-mesh than the energies' moved an energy of adsorption by up to 0.03 eV (1.5%), a wider cell (where the site was the same) by 0.02 eV (0.8%), and more held layers by 0.02 eV (0.9%), where the percentages are of those energies' mean size. ", "method": "Plane-wave PAW DFT in our DFT code. rev-vdW-DF2 made the structures and vibrations, from starts that learned potentials proposed, and r²SCAN+rVV10, optB88-vdW and RPBE are single points on those structures. optB88-vdW is close kin to rev-vdW-DF2, so their agreement shows little. RPBE has no dispersion, so it binds large fragments too weakly, to the slab and to each other. A star marks what is adsorbed. Energies are electronic, with no zero-point energy unless they say so. PET-MAD ran with D3 dispersion. The slab is Mo100, with its lowest 50 atoms held, in a cell of 1.75 nm² by 27.5 Å, with a dipole correction. Its k-mesh is 2×2 shifted for structures and 3×3 for energies, which are extrapolated from a Gaussian smearing of 0.2 eV. Each energy had a search for lower electronic states. rev-vdW-DF2's also tested for a magnet, and the other methods have spin only where it found one. In a bond or a structure the slab's atoms are marked (s) and the layer's (l), and z is from the slab's highest atom under the layer alone. Atoms count as bonded within 1.22 times the sum of their covalent radii plus 0.1 Å, and hollows of different stacking aren't told apart. Wavenumbers are with the slab held still, so by the reduced mass the stretch of a bond to one of its atoms is too low, by up to about half where that atom is much the lighter. The layer is held still too, so the stretch of a heavy atom's bond to one of its light atoms can be several times too low. The layer's copies are spectators, and whatever the equation names is added to them. Every structure has that same count, which stay whole on the slab but are arranged anew, and its energy is taken against the layer alone, as its own search arranged it, which needn't be the lowest way. What is added can squeeze the spectators into the rest of a small cell, which can cost more than on a wide face at this coverage. Only a metal atom that is added, bare or in a complex, may bond to spectators, and not if one of its ligands is their like. Any other bond to one counts as another species, and so as another step. Whether such a layer would form, or last at a process's temperature, isn't tested here.", "the_layer_alone_in_rev-vdW-DF2": {"copies_by_their_bonds": {"C to 1 Mo (×3); C to 2 Mo (×2); C to 3 Mo": 3}}, "known_errors": ["Against 9 binding energies of H, O and small molecules on Ru, Rh and Ir, derived from measurements, the mean absolute error was 0.33 eV (29% of the mean size) in rev-vdW-DF2, 0.49 (43%) in r²SCAN+rVV10, 0.33 (29%) in optB88-vdW and 0.29 (25%) in RPBE. In rev-vdW-DF2, all of them were too strong. RPBE's error is mostly that of NH₃ and two alkanes, which it binds too weakly or not at all. In rev-vdW-DF2, 7 differences between them of over 0.2 eV (0.61 on average) were 25% off, and 100% had the right sign. So rev-vdW-DF2 missed our pass mark (0.2 eV and 25%, with differences under 50% off and 85% right in sign). Trends between faces are barely tested. No measured case had a halogen, a precursor or a large ligand, or was on Mo or a compound.", "In all 26 whole reactions that were checked against tabulated enthalpies (of metal halides, carbonyls and RuO₄), all four methods put the way from the gaseous precursor to the film too far uphill, by a mean 1.6 to 1.9 eV a molecule (47% to 57% of the mean size). Their spread doesn't show this error, and how it's shared among the steps is unknown.", "That check is of clean faces. Among spectators only two values were checked, water's binding among O on Ru and CO's barrier to burning among O on Rh (with 0.44 of a layer, against the measured 0.5), and the mean absolute error was 0.18 eV (20% of the mean size) in rev-vdW-DF2, 0.33 (37%) in r²SCAN+rVV10, 0.18 (21%) in optB88-vdW and 0.27 (30%) in RPBE. These are too few for a pass.", "A lower arrangement may exist. A fragment that is no step's reactant has seldom had such a start.", "Of 161 random states and tops on covered faces, a search twice as long from another seed found one lower by over 0.1 eV for 29 (18%), by 1.12 eV at most, and only a higher one for 25. It found one for 1 of the 2 that had none.", "In 14 random cases with no spin in the narrower cells, VASP's r²SCAN+rVV10 gave the saddles' heights over their two ends within 0.008 eV of this program's on average (1.0% of their mean size), and 0.04 eV at worst."], "search": "The learned potential PET-MAD relaxed 56 starts, and then 32 changes to the lowest. The starts brought the free molecule down onto the layer or into a hole in it, or took its poses from the clean face, so a lower form may lie behind a barrier. Another learned potential relaxed the lowest again. DFT relaxed 5 of the proposed structures.", "reaction": "Mo(C6H6)2(g) → Mo(C6H6)2*", "its_energy_eV": {"covered": {"rev-vdW-DF2": -1.51, "r²SCAN+rVV10": -1.75, "optB88-vdW": -1.38, "RPBE": 0.83, "range": "2.58 eV, 189% of their mean size (0.37 eV without RPBE)", "signs": "differ, but only by RPBE's"}, "clean": {"rev-vdW-DF2": -2.0, "r²SCAN+rVV10": -2.25, "optB88-vdW": -1.86, "RPBE": -0.15}}, "rise_from_the_clean_face_eV": {"rev-vdW-DF2": 0.49, "r²SCAN+rVV10": 0.5, "optB88-vdW": 0.48, "RPBE": 0.97, "range": "0.49 eV, 80% of their mean size (0.02 eV without RPBE)", "signs": "agree"}, "in_rev-vdW-DF2": {"bonded": "C to 1 Mo (×3); C to 2 Mo (×2); C to 3 Mo", "bonded_on_the_clean_face": "C to 3 Mo; C to 1 Mo (×5)", "bonds_to_the_slab_Å": {"C2–Mo(s)": [2.26], "C4–Mo(s)": [2.55, 2.69], "C6–Mo(s)": [2.3], "C8–Mo(s)": [2.63, 2.69], "C10–Mo(s)": [2.28], "C12–Mo(s)": [2.46, 2.54, 2.6]}, "own_bonds_Å": {"Mo1–C2": 2.26, "Mo1–C4": 2.38, "C2–C4": 1.46, "Mo1–C6": 2.29, "C4–C6": 1.47, "Mo1–C8": 2.35, "C6–C8": 1.47, "Mo1–C10": 2.28, "C8–C10": 1.46, "Mo1–C12": 2.53, "C2–C12": 1.49, "C10–C12": 1.49, "Mo1–C14": 2.24, "Mo1–C16": 2.25, "C14–C16": 1.43, "Mo1–C18": 2.27, "C16–C18": 1.42, "Mo1–C20": 2.24, "C18–C20": 1.43, "Mo1–C22": 2.26, "C20–C22": 1.43, "Mo1–C24": 2.27, "C14–C24": 1.43, "C22–C24": 1.42}, "bader_charge_e": -0.83, "bader_charges_e": {"Mo1": 1.11, "C2": -0.32, "C4": -0.23, "C6": -0.29, "C8": -0.22, "C10": -0.31, "C12": -0.29, "C14": -0.14, "C16": -0.13, "C18": -0.12, "C20": -0.14, "C22": -0.13, "C24": -0.12}, "work_function_eV": {"the_layer_alone": 3.73, "with_it": 3.58}, "wavenumbers_cm-1": "32 33 38 83 89 104 133 175 193 226 245 279 340 357 368 394 398 452 457 510 516 522 579 591 599 623 626 631 766 789 799 806 812 818 825 843 850 877 893 894 953 955 972 981 987 1011 1044 1071 1096 1110 1116 1197 1242 1291 1299 1300 1321 1335 1377 1404 1409 1424 1449 2778 2972 3015 3034 3057 3064 3066 3071 3075 3081 3087 3089", "to_the_nearest_spectators_Å": ["H11–H(l) 2.30", "H7–H(l) 2.45", "H9–H(l) 3.42"], "structure_Å": "Mo1 0.00 0.00 3.95; C2 -1.24 -0.62 2.17; H3 -2.22 -1.05 2.42; C4 -0.06 -1.48 2.09; H5 -0.16 -2.54 2.36; C6 1.27 -0.87 2.26; H7 2.12 -1.49 2.56; C8 1.42 0.58 2.17; H9 2.38 1.02 2.44; C10 0.23 1.43 2.19; H11 0.31 2.47 2.48; C12 -1.07 0.81 1.81; H13 -1.96 1.43 2.06; C14 -0.79 -1.21 5.66; H15 -1.32 -2.16 5.63; C16 0.64 -1.18 5.75; H17 1.21 -2.12 5.75; C18 1.34 0.06 5.78; H19 2.43 0.07 5.80; C20 0.61 1.29 5.68; H21 1.15 2.24 5.66; C22 -0.82 1.26 5.64; H23 -1.38 2.19 5.56; C24 -1.51 0.02 5.64; H25 -2.60 0.01 5.55; Mo(s) -1.27 -0.90 -0.07; Mo(s) 1.51 -0.96 -0.03; Mo(s) 0.53 1.65 -0.06; Mo(s) -2.25 1.70 -0.17; H(l) -0.37 4.64 2.11; H(l) 4.46 -0.93 2.11; H(l) 5.06 3.14 2.52"}, "run_times": ["a search for a fragment's layers with the learned potential PET-MAD (172 atoms): 2,164 s on 16 vCPUs (Intel Xeon).", "anneals by molecular dynamics, and relaxations with a learned potential, and not DFT (136 atoms): 90 s on one shared H100.", "relaxations with a learned potential, and not DFT, 2 runs (136 to 161 atoms): 2 to 3 s each on one shared H100.", "rev-vdW-DF2 relaxation of a slab in our DFT code, 9 runs (136 to 161 atoms): 226 to 7,942 s each on 16 vCPUs (AMD EPYC, Intel Xeon).", "rev-vdW-DF2 single point on a slab in our DFT code, with a search for lower electronic states, 2 runs (136 atoms): 85 to 576 s each on 16 vCPUs (AMD EPYC).", "a search for a fragment's poses with the learned potential PET-MAD (125 atoms): 539 s on 16 vCPUs (AMD EPYC).", "a search for a fragment's poses among spectators with the learned potential PET-MAD (161 atoms): 504 s on 16 vCPUs (AMD EPYC).", "a run of our DFT code that needed more memory, 2 runs (136 to 161 atoms): 411 to 744 s each on 16 vCPUs (Intel Xeon).", "rev-vdW-DF2 single point on a slab in our DFT code, with a search for lower electronic states, 2 runs (136 to 161 atoms): 307 to 537 s each on 32 vCPUs (AMD EPYC, Intel Xeon).", "r²SCAN+rVV10 single point on a slab in our DFT code, with a search for lower electronic states, 2 runs (136 to 161 atoms): 906 to 1,488 s each on 16 vCPUs (Intel Xeon).", "optB88-vdW single point on a slab in our DFT code, with a search for lower electronic states, 2 runs (136 to 161 atoms): 184 to 296 s each on 16 vCPUs (Intel Xeon).", "RPBE single point on a slab in our DFT code, with a search for lower electronic states, 2 runs (136 to 161 atoms): 107 to 210 s each on 16 vCPUs (AMD EPYC, Intel Xeon).", "rev-vdW-DF2 force constants of an adsorbate by finite differences in our DFT code, 5 runs (161 atoms): 1,341 to 3,168 s each on 16 vCPUs (AMD EPYC, Intel Xeon)."]}